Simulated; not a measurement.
{"molecule": "HfClBr", "what": "The cross section and rate for the ionisation of bromochlorohafnium by electrons, with its polarisability, in the gas", "formula": "BrClHf", "about": "Each species is calculated as one molecule in vacuum, in its lowest form found. Molecules are chosen to fill series, and some have never been made.", "series": ["The ions of MClBr, in the gas", "The ions of HfBrX, in the gas", "The ions of HfClX, in the gas", "The ions of HfClₙBr, in the gas", "The ions of HfCl₂₋ₙBrₙ, in the gas", "The ions of HfClBrₙ, in the gas"], "method": {"structure": "The lowest form found of the neutral, a singlet, from starts that the learned potential OrbMol-v2 proposed. It was relaxed in ωB97X-D3(BJ), in PySCF.", "cross_section": "The binary-encounter-Bethe (BEB) model of Kim and Rudd (Phys. Rev. A 50, 3954), a formula with no fitted constant, on the binding and kinetic energies of Hartree–Fock orbitals from PySCF 2.15.1. Those are in def2-TZVP. The level with the largest share (93%) of the orbital that ωB97X-D3(BJ)'s ion lacks is moved to ωB97M-V's vertical ionisation energy, as is any that lies above that, and the others keep Hartree–Fock's energies, which are often too deep. The rates depend strongly on those levels, so they're rougher than the peak. It's the total over all the ions that a collision gives, but leaves out excitation followed by autoionisation. Orbitals of like energies are listed together. Atoms beyond Ne have that basis uncontracted, and SBKJC core potentials, after Huo and Kim (Chem. Phys. Lett. 319, 576). Ionisation from those cores is left out.", "on_G₀W₀'s_levels": "The same sum, on ωB97X-D3(BJ)'s orbitals in that basis, with their binding energies from PySCF's G₀W₀ (density-fitted, by analytic continuation), and with no level moved. Each estimates a band of the photoelectron spectrum, without spin–orbit coupling, though beyond about 20 eV a real band often breaks up into satellites. Levels that DFT puts deeper than 40 eV only keep DFT's energies, and are marked so. A level's make-up is Löwdin's, in the free atoms' orbitals. Each spin has levels of its own, which only roughly stand for the ion's multiplets.", "dipole_and_polarisability": "ωB97M-V without its VV10 term, in PySCF, with all electrons in x2c-TZVPPall and diffuse functions. The polarisability is the electronic part alone, from the dipole in small static fields."}, "checks_against_measurements": ["On 1 measured peak cross section of a transition metal's compound, BEB on Hartree–Fock's levels is off by 0.30 Å² (2.0%), but that is too few to judge. BEB on G₀W₀'s levels is off by 9.7%.", "The rates, and the cross sections away from the peak, aren't checked.", "On 23 measured first photoelectron bands of transition metals' compounds (mostly closed shells), G₀W₀ is off by a mean of 0.25 eV (2.6%) and at most 0.7 eV, which passes the limit of 5% that was set beforehand. Their deeper levels aren't checked.", "On 16 measured polarisabilities (of hydrides, halides, three metallocenes and OsO4), ωB97M-V is off by a mean of 0.31 Å³ (3.6%), which passes the limit of 6% that was set beforehand, as do its trends. It had no case like this one, so this counts as unchecked."], "doubts": ["Some of these results are doubtful; see the notes after them."], "vertical_ionisation_energy_eV": {"ωB97M-V": 8.24, "PBE0-D3(BJ)": 8.04, "r²SCAN-D4": 8.12, "B2GP-PLYP-D3(BJ)": 7.97, "CCSD(T)": 8.08}, "Hartree–Fock_orbitals_[binding_eV,kinetic_eV,electrons]": [[8.5, 22.7, 2, "moved to the ionisation energy"], [11.7, 17.3, 4], [12.3, 22.6, 2], [12.9, 21.9, 4], [14.5, 23.2, 2], [27.6, 14.4, 2], [29.1, 15.4, 2], [45.7, 43.6, 4], [46.4, 42.9, 2], [82.7, 33.1, 2]], "BEB_cross_section_Å²": {"10 eV": 0.461, "12 eV": 1.03, "15 eV": 3.02, "20 eV": 6.13, "30 eV": 9.53, "50 eV": 11.7, "70 eV": 11.8, "100 eV": 11.1, "200 eV": 8.38, "500 eV": 4.75, "1000 eV": 2.84}, "its_peak": {"eV": 62, "Å²": 11.9}, "BEB_rate_coefficient_for_Maxwellian_electrons_m³_per_s": {"kT = 2 eV": {"value": 6.4e-16, "with_the_methods'_highest_and_lowest_ionisation_energies": [6.4e-16, 7.3e-16]}, "kT = 3 eV": {"value": 4.2e-15, "with_the_methods'_highest_and_lowest_ionisation_energies": [4.2e-15, 4.6e-15]}, "kT = 5 eV": {"value": 2.3e-14, "with_the_methods'_highest_and_lowest_ionisation_energies": [2.3e-14, 2.4e-14]}, "kT = 10 eV": {"value": 1e-13, "with_the_methods'_highest_and_lowest_ionisation_energies": [1e-13, 1e-13]}}, "on_G₀W₀'s_levels": {"G₀W₀_levels_[binding_eV,kinetic_eV,electrons,make-up]": [[7.9, 20.5, 2, "53% Hf 6s, 44% Hf 5d"], [11.3, 17.7, 4, "88% Br 4p"], [11.8, 23.1, 2, "64% Br 4p, 32% Cl 3p"], [12.4, 22.1, 4, "84% Cl 3p"], [13.7, 23.1, 2, "56% Cl 3p, 23% Br 4p"], [23.6, 14.8, 2, "84% Br 4s"], [24.7, 15.2, 2, "78% Cl 3s"], [42.6, 43.6, 6, "99% Hf 5p", "DFT's"], [75.0, 33.7, 2, "99% Hf 5s", "DFT's"]], "BEB_cross_section_Å²": {"8 eV": 0.0304, "10 eV": 0.648, "12 eV": 1.41, "15 eV": 3.75, "20 eV": 7.04, "30 eV": 10.7, "50 eV": 12.9, "70 eV": 12.9, "100 eV": 12.0, "200 eV": 9.03, "500 eV": 5.08, "1000 eV": 3.03}, "its_peak": {"eV": 60, "Å²": 13.0}, "BEB_rate_coefficient_for_Maxwellian_electrons_m³_per_s": {"kT = 2 eV": 8.6e-16, "kT = 3 eV": 5.3e-15, "kT = 5 eV": 2.7e-14, "kT = 10 eV": 1.1e-13}, "agreement": "Its first level, at 7.89 eV, is 3% below ωB97M-V's vertical ionisation energy without its spin–orbit shift. Its peak is 10% above that on Hartree–Fock's levels, and its rate at kT = 3 eV is 25% above theirs."}, "in_ωB97M-V": {"dipole_moment_D": 0.09, "mean_polarisability_Å³": 13.5}, "atoms_in_ωB97X-D3(BJ)_Å": "Hf 0.000 0.000 0.000; Cl -1.297 -1.863 -0.494; Br 1.460 1.899 0.596", "notes_on_the_results": {"doubts": ["In ωB97M-V, HfClBr is a mixture of spins (⟨S²⟩ is 0.17, against 0.00 for a pure singlet), and no energy is corrected for that."]}, "run_times": ["ωB97X-D3(BJ) relaxations of a neutral species, with its vibrations, and its single points in four functionals and with spin–orbit coupling, and its ions at that structure, its Hartree–Fock orbitals and its dipole in small fields, in PySCF (3 atoms): 886 s on 4 vCPUs (AMD EPYC).", "ωB97X-D3(BJ) single points of a neutral and its cation, with the neutral's Hartree–Fock orbitals and G0W0 levels, in PySCF (3 atoms): 81 s on 4 vCPUs (AMD EPYC)."]}